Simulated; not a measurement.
{"formula": "RuAl", "space_group": "Pm-3m", "property": "relaxed structure and ground state", "method": {"name": "MS2", "program": "VASP 6.6.1", "in_general": "The crystal is relaxed with density functional theory in VASP, a plane-wave PAW code, using MS2, a meta-GGA functional, with spin. DFT starts from a learned potential's guess (PET-MAD or PET-OMat) where that lies near the starting structure, and from the starting structure too where the guess goes far. A few collinear magnetic orders are tried wherever a moment survives, and the relaxation keeps the starting symmetry unless such an order lowers it. All this is at 0 K, for perfectly ordered crystals, without zero-point energy, spin–orbit coupling, a Hubbard U or long-range dispersion forces. VASP gives the energies, forces and stresses, and our own optimiser moves the atoms and the cell, with the stress corrected for the finite cutoff. In our tests, runs on one structure settled in states up to 0.17 eV per atom apart, and volumes were up to 8% too small."}, "structure": {"cell": {"a": 2.979}, "sites": [["Ru", "1a", 0, 0, 0], ["Al", "1b", 0.5, 0.5, 0.5]], "relaxed_in": "MS2", "starting_structure": "a measured one from the Crystallography Open Database", "before_relaxation": {"space_group": "Pm-3m", "cell": {"a": 2.992}, "sites": [["Ru", "1a", 0, 0, 0], ["Al", "1b", 0.5, 0.5, 0.5]]}}, "values": {"volume_Å3_per_atom": 13.22, "density_g_per_cm3": 8.04, "formation_energy_eV_per_atom": -0.677, "band_gap_eV": 0.0, "magnetic_order": "none"}, "measured": ["Measured at an unlisted temperature: a = 2.992 Å (Acta Metallurgica 41, 863, 1993; COD 1527371). The relaxed volume is 1.3% smaller."], "notes_on_the_results": {"notes": ["Relaxed RuAl: space group Pm-3m, 2 atoms in the primitive cell, 13.22 Å³ per atom, 8.04 g/cm³", "Neighbours: Ru has 8 Al at 2.58 Å and 6 Ru at 2.98 Å. Al has 8 Ru at 2.58 Å and 6 Al at 2.98 Å.", "Formation energy: −0.677 eV per atom, from hcp Ru (space group P6_3/mmc) and fcc Al (space group Fm-3m).", "Magnetism: no moments. No lower state came from starting with parallel or opposed spins. The first, coarse run had moments, which died in the relaxation.", "Band gap (MS2): none, so it is a metal. The density of states at the Fermi level, averaged over about 0.1 eV, is 0.81 per eV per atom."]}, "run_times": {"this_calculation": ["VASP, MS2 single point, 7 runs (light settings): from 15 s (2 atoms, 2,048 k-points) to 77 s (4 atoms, 1,024 k-points, spin-polarised) on 4 vCPUs, summing to 4.4 min.", "The learned potential PET-OMat, finite-difference Hessian to precondition DFT's relaxation, 3 runs (2 atoms): 8 s each on 4 vCPUs (Intel Xeon), summing to 24 s.", "VASP, MS2 relaxation, 3 runs (2 atoms, 3 steps): from 73 s (4,394 k-points) to 1.8 min (2,048 k-points, spin-polarised) on 4 vCPUs (Intel Xeon), summing to 4.7 min.", "VASP, MS2 single point with band energies (2 atoms, 13×13×13 k-mesh, bands at 146 k-points): 38 s on 4 vCPUs (Intel Xeon).", "Together these used 41 vCPU-minutes."]}}